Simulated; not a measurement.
{"formula": "La2CuZn2", "space_group": "C2/m", "property": "relaxed structure and formation energy", "method": {"name": "r²SCAN", "program": "dft", "known_error": "On alloys and other crystals with few anions or none in our tests, it missed measured formation enthalpies by 0.05 eV per atom and volumes by 1.5% on average. Its competing phases and elements may have used any of our builds. Put on one zero, their energies agreed within 0.13 meV per atom in nine of ten, but about one magnetic run in fifty ended in another state."}, "notes": ["A learned potential took the relaxation's first steps, and DFT finished it. No distortion of lower symmetry was looked for, except any that an order of spins or orbitals brings, so the crystal may be unstable against one.", "The hull is built from a list of measured and predicted phases of these elements, in the same method. Most of those were relaxed by a learned potential and then loosely by DFT, which in a few left the potential's cell as it was.", "In our tests the cohesive energies of 22 transition metals missed by 0.4 eV per atom on average, and a compound carries its elements' errors in proportion.", "The states at the Fermi level are averaged over about 0.1 eV.", "A label such as La1 counts that element's sites, in the structure's order.", "The formation energy is relative to double hcp La, fcc Cu and hcp Zn.", "Our list of phases has no other structure of this formula, so none was compared."], "structure": {"cell": {"a": 10.121, "b": 4.656, "c": 11.032, "beta": 116.94}, "sites": [["La", "4i", 0.0172, 0, 0.3377], ["La", "4i", 0.2113, 0, 0.1127], ["Cu", "4i", 0.2735, 0, 0.6482], ["Zn", "4i", 0.3525, 0, 0.4413], ["Zn", "4i", 0.4876, 0, 0.8825]], "relaxed_in": "r²SCAN", "before_relaxation": {"source": "a calculated one from the Alexandria database", "space_group": "C2/m", "cell": {"a": 10.302, "b": 4.646, "c": 11.048, "beta": 116.79}, "sites": [["La", "4i", 0.0185, 0, 0.3379], ["La", "4i", 0.206, 0, 0.1121], ["Cu", "4i", 0.2727, 0, 0.6492], ["Zn", "4i", 0.3529, 0, 0.4401], ["Zn", "4i", 0.4946, 0, 0.8821]]}}, "values": {"formation_energy_eV_per_atom": -0.292, "energy_above_hull_meV_per_atom": 18, "cohesive_energy_eV_per_atom": 3.23, "band_gap_eV": 0.0, "states_at_fermi_level_per_eV_per_atom": 0.72, "unenhanced_sommerfeld_coefficient_mJ_per_K2_per_mol_of_atoms": 1.7, "density_g_per_cm3": 6.77, "volume_Å3_per_atom": 23.18, "magnetic_order": "none", "dimensions_of_bonding": 3, "is_polar": false, "nearest_neighbours_Å": {"Zn–Zn": 2.49, "Cu–Zn": 2.51, "La–Cu": 3.02, "La–Zn": 3.02}, "neighbours": {"La1": "4 Cu (1 at 3.02, 2 at 3.10 and 1 at 3.23 Å), 7 Zn (1 at 3.05, 2 at 3.19 and 4 at 3.35 Å) and 4 La (1 at 3.75, 2 at 3.77 and 1 at 3.80 Å)", "La2": "6 Zn at 3.02 to 3.43 Å, 2 Cu at 3.47 Å and 6 La at 3.74 to 3.85 Å", "Cu": "4 Zn (1 at 2.51, 2 at 2.62 and 1 at 2.74 Å) and 6 La at 3.02 to 3.47 Å", "Zn1": "3 Cu (2 at 2.62 and 1 at 2.74 Å), 1 Zn at 2.66 Å and 6 La at 3.05 to 3.35 Å", "Zn2": "1 Zn at 2.49 Å, 1 Cu at 2.51 Å (Zn–Zn–Cu 135°) and 7 La at 3.02 to 3.43 Å"}, "shortest_distances_of_other_pairs_Å": {"Cu–Cu": 3.86}, "lowest_mixture_of_other_formulas": [{"formula": "LaZn", "space_group": "Pm-3m", "share_of_atoms": 0.4, "formation_energy_eV_per_atom": -0.329, "structure_is_from": "the Materials Project"}, {"formula": "LaCu2", "space_group": "P6/mmm", "share_of_atoms": 0.3, "formation_energy_eV_per_atom": -0.195, "structure_is_from": "the Materials Project"}, {"formula": "LaZn2", "space_group": "Imma", "share_of_atoms": 0.3, "formation_energy_eV_per_atom": -0.4, "structure_is_from": "the Materials Project"}], "energy_above_that_mixture_meV_per_atom": 18}, "notes_on_the_results": {"notes": ["No lower state came from starting with parallel or opposed spins."]}, "run_times": {"relaxation_and_ground_state": ["The learned potential PET-MAD, first guess at the structure, which DFT may not use (10 atoms): 11 s on 4 vCPUs (AMD EPYC).", "r²SCAN single point, 3 runs (10 atoms): from 17 s (192 k-points, light settings) to 58 s (50 k-points, spin-polarised) on 4 vCPUs (AMD EPYC), summing to 95 s.", "r²SCAN single point, 9 runs: from 14 s (10 atoms, 450 k-points) to 31 s (20 atoms, 81 k-points, spin-polarised, light settings) on 16 vCPUs, summing to 3.0 min.", "r²SCAN relaxation (10 atoms, 196 k-points, 8 steps): 26 s on 16 vCPUs (AMD EPYC).", "r²SCAN single point with band energies (10 atoms, 240 k-points, bands at 298 k-points): 17 s on 16 vCPUs (AMD EPYC).", "Together these used 66 vCPU-minutes."]}}